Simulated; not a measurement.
{"formula": "CsAuS", "space_group": "Cmcm", "property": "Seebeck coefficient against doping and temperature", "of": {"carriers": "electrons"}, "method": {"name": "Boltzmann equation at a constant relaxation time, on HSE06's bands with spin–orbit coupling, as our own script fitted them to its levels and r²SCAN's", "program": "The DFT code and BoltzTraP2 26.3.1", "known_error": "In our only tests with gaps over 1 eV in r²SCAN, on three oxides and TiCoSb, whose gaps reach 2.2 eV, it fell short of all 14 measured coefficients, typically by a third."}, "notes": ["BoltzTraP2 interpolated the bands from 216 k-points that symmetry leaves distinct, and misses further points near the edges by about 1 meV.", "Each mass is that of one parabolic band with as many electrons and the same conductivity or Seebeck coefficient.", "The values without an axis are for grains of all orientations side by side.", "While one sign of carrier conducts, the coefficient depends on how the relaxation time changes with energy, and not on its length. The second set of values has scattering in proportion to the density of states, which in doped crystals missed measurements by more, nearly always falling short, and sometimes had the wrong sign.", "Doping only moves the Fermi level in the static crystal's bands, which is crude at 10²¹ per cm³. Phonon drag and polarons are left out, and whether the crystal can be so doped or so heated isn't calculated.", "The remaining notes are on the crystal's structure and ground state.", "The gap in r²SCAN+rVV10 is typically 20 to 30% too narrow, by our tests.", "With spin–orbit coupling a gap in r²SCAN+rVV10 is usually too narrow, so it needn't be nearer the real one than the gap without."], "caution": "Some of these results are doubtful; see the notes after them.", "structure": {"cell": {"a": 6.92, "b": 8.431, "c": 6.633}, "sites": [["Cs", "4c", 0, 0.377, 0.25], ["Au", "4a", 0, 0, 0], ["S", "4c", 0, 0.8076, 0.25]], "relaxed_in": "r²SCAN+rVV10", "starting_structure": "a calculated one from the Materials Project"}, "values": {"net_doping_per_cm3": [1e+18, 1e+19, 1e+20, 1e+21], "seebeck_coefficient_microvolt_per_K": {"300 K": [-443, -249, -86, -33], "600 K": [-528, -331, -148, -63], "900 K": [-583, -386, -198, -90]}, "seebeck_coefficient_with_scattering_by_density_of_states_microvolt_per_K": {"300 K": [-402, -211, -62, 12], "600 K": [-486, -290, -110, 4], "900 K": [-531, -333, -144, -8]}, "seebeck_coefficient_by_axis_microvolt_per_K": {"a": {"300 K": [-434, -239, -78, -47], "600 K": [-518, -322, -142, -87], "900 K": [-582, -385, -203, -118]}, "b": {"300 K": [-463, -268, -98, -37], "600 K": [-550, -352, -165, -69], "900 K": [-606, -409, -218, -98]}, "c": {"300 K": [-438, -244, -82, -23], "600 K": [-521, -324, -140, -48], "900 K": [-571, -374, -184, -71]}}, "conductivity_over_relaxation_time_1e18_per_ohm_m_s": {"300 K": [0.05, 0.51, 5.1, 42], "600 K": [0.051, 0.51, 5.0, 42], "900 K": [0.05, 0.5, 4.9, 41]}, "conductivity_over_relaxation_time_by_axis_1e18_per_ohm_m_s": {"a": {"300 K": [0.026, 0.25, 2.3, 22], "600 K": [0.024, 0.24, 2.2, 22], "900 K": [0.023, 0.22, 2.2, 23]}, "b": {"300 K": [0.034, 0.35, 4.2, 50], "600 K": [0.04, 0.41, 4.5, 49], "900 K": [0.044, 0.44, 4.6, 48]}, "c": {"300 K": [0.092, 0.91, 8.8, 54], "600 K": [0.088, 0.88, 8.5, 54], "900 K": [0.083, 0.82, 7.9, 52]}}, "fermi_level_above_the_conduction_band_bottom_eV": {"300 K": [-0.07, 0.0, 0.11, 0.48], "600 K": [-0.19, -0.07, 0.09, 0.46], "900 K": [-0.33, -0.15, 0.06, 0.44]}, "conductivity_mass_in_electron_masses": {"300 K": [0.56, 0.56, 0.55, 0.67], "600 K": [0.56, 0.56, 0.56, 0.67], "900 K": [0.57, 0.57, 0.58, 0.69]}, "seebeck_mass_in_electron_masses": {"300 K": [0.68, 0.67, 0.65, 1.1], "600 K": [0.65, 0.65, 0.64, 1.1], "900 K": [0.67, 0.67, 0.68, 1.1]}, "highest_power_factor_over_relaxation_time_1e10_W_per_m_K2_s": {"300 K": 4.5, "600 K": 17, "900 K": 33}, "doping_at_that_power_factor_per_cm3": {"300 K": 1e+21, "600 K": 1e+21, "900 K": 1e+21}, "seebeck_coefficient_at_that_power_factor_microvolt_per_K": {"300 K": -33, "600 K": -63, "900 K": -90}, "with_a_coefficient_of_at_least_100_microvolt_per_K": {"highest_power_factor_over_relaxation_time_1e10_W_per_m_K2_s": {"300 K": 4.1, "600 K": 11, "900 K": 28}, "doping_at_that_power_factor_per_cm3": {"300 K": 5e+19, "600 K": 1e+20, "900 K": 6e+20}, "seebeck_coefficient_at_that_power_factor_microvolt_per_K": {"300 K": -132, "600 K": -137, "900 K": -101}}, "gap_of_these_bands_eV": 2.58}, "ground_state": {"method": "r²SCAN+rVV10", "program": "dft", "energy_above_hull_meV_per_atom": 0, "magnetic_order": "none"}, "notes_on_the_results": {"notes": ["The bands are r²SCAN's, corrected by a fit to HSE06's own levels at 53 k-points. Near the edges the fit misses a point that is left out of it by about 1 meV, on average.", "The bands have a gap of 2.58 eV, against a gap of 2.02 eV in r²SCAN with spin–orbit coupling.", "Within 0.3 eV of their bottom, the conduction bands have minima at Γ (one valley).", "The highest power factor is sought among the dopings of 10¹⁷ to 10²¹ per cm³ that give the coefficient the carriers' own sign, and leave the Fermi level within 0.5 eV of the gap. At 300, 600 and 900 K it is still rising at one of those limits. At 300, 600 and 900 K its coefficient is under 100 μV/K in size, so the carriers' own conduction of heat would leave a poor thermoelectric.", "The remaining notes are on the crystal's structure and ground state.", "Learned potentials relaxed some other structures of this formula and put them higher, and DFT didn't calculate them, so one may still be lower."]}, "run_times": {"this_property": ["r²SCAN single point, 2 runs (6 atoms): 5 s (60 k-points) and 6 s (192 k-points) on 4 vCPUs (AMD EPYC).", "r²SCAN single point with band energies, 4 runs (6 atoms, 60 k-points): from 6 s (bands at 8 k-points) to 8 s (bands at 76 k-points) on 4 vCPUs (AMD EPYC), summing to 28 s.", "r²SCAN+SOC single point with band energies, 3 runs (6 atoms, 60 k-points): from 9 s (bands at 42 k-points) to 31 s (bands at 139 k-points) on 16 vCPUs (Intel Xeon), summing to 61 s.", "r²SCAN+SOC single point with band energies, 2 runs (6 atoms, 60 k-points): 15 s (bands at 4 k-points) and 18 s (bands at 12 k-points) on 4 vCPUs (Intel Xeon).", "Gaussian-process model of a hybrid's correction to the bands, 3 runs: 1 s each on 4 vCPUs (AMD EPYC), summing to 3 s.", "HSE06+SOC single point with band energies, 2 runs (6 atoms, 32 k-points, light settings): 51 s (bands at 18 k-points) and 2.0 min (bands at 23 k-points) on 16 vCPUs.", "BoltzTraP2, band interpolation and Boltzmann transport (6 atoms, 5 bands, 216 irreducible k-points): 3 s on 4 vCPUs (AMD EPYC).", "BoltzTraP2, band interpolation and search for valleys (6 atoms, 5 bands, 216 irreducible k-points): 2 s on 4 vCPUs (AMD EPYC).", "Together these used 67 vCPU-minutes."]}}